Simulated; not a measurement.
{"material": "amorphous Hf₈₀Y₁₁Ti₉ oxide", "nominal_atomic_percent": {"Hf": 27.16, "O": 66.04, "Ti": 3.06, "Y": 3.74}, "how_its_cells_were_made": "The learned potential PET-MAD-S 1.6 cooled 6 melts of about 101 atoms (starting temperature 4300 to 4500 K) at 94 to 99 K/ps, with its pressure corrected to DFT's, to 45% of their starting temperature, and then to 300 K in a few ps. VASP, in r²SCAN+rVV10 without spin, then relaxed each glass's atoms and volume at 0 K. Springs kept the hot anions from pairing. So fast a quench leaves more disorder than a real glass has, and the composition may really crystallise or unmix.", "cell": "Number 6 of 6. One cell's values scatter about the glass's.", "atoms_in_the_cell": {"Hf": 27, "O": 65, "Ti": 4, "Y": 2}, "structure": {"method": "A learned potential's quench, last relaxed in r²SCAN+rVV10 by our DFT code.", "cubic_cell_side_angstrom": 10.65, "positions_angstrom": {"Hf": [[10.19, 5.68, 9.54], [2.9, 4.77, 8.25], [5.72, 6.52, 8.73], [7.86, 3.55, 8.93], [6.57, 4.2, 3.62], [2.49, 2.63, 5.62], [7.52, 0.7, 6.77], [10.38, 10.18, 5.84], [4.46, 9.65, 5.97], [2.0, 3.99, 0.65], [0.29, 6.23, 1.98], [9.97, 3.78, 3.5], [2.08, 8.05, 7.81], [1.93, 8.86, 3.77], [8.74, 0.6, 9.99], [3.32, 5.63, 3.23], [2.99, 0.28, 0.49], [5.61, 3.82, 6.6], [9.02, 8.31, 3.51], [6.22, 6.87, 5.66], [8.03, 1.12, 2.79], [5.36, 8.98, 2.73], [7.44, 6.56, 0.78], [4.77, 1.43, 3.3], [1.17, 1.36, 2.89], [10.24, 2.89, 6.78], [0.14, 8.89, 10.65]], "O": [[7.0, 7.82, 9.73], [2.91, 1.1, 9.3], [3.5, 9.48, 7.87], [8.19, 7.23, 5.0], [9.16, 9.21, 9.38], [4.98, 5.74, 6.88], [8.18, 0.14, 1.14], [1.11, 1.59, 7.0], [2.32, 6.29, 6.89], [10.03, 4.68, 5.38], [7.15, 10.58, 8.62], [1.34, 4.05, 6.82], [3.6, 4.01, 10.01], [1.9, 10.27, 2.09], [0.91, 9.71, 7.46], [6.88, 4.93, 1.79], [6.01, 4.42, 8.73], [2.88, 2.06, 3.72], [3.93, 10.15, 3.85], [5.55, 8.42, 4.68], [7.24, 7.98, 2.3], [9.93, 1.99, 2.43], [2.74, 4.62, 4.89], [10.53, 6.78, 6.63], [0.14, 8.34, 2.17], [2.13, 9.08, 10.23], [5.8, 8.27, 7.25], [9.34, 5.76, 3.03], [5.23, 5.8, 4.04], [1.84, 2.04, 1.06], [3.77, 3.28, 7.18], [10.62, 0.19, 10.57], [8.57, 9.52, 6.72], [5.96, 0.36, 5.75], [1.14, 4.32, 2.67], [6.29, 0.05, 3.07], [7.67, 6.71, 7.52], [0.64, 7.36, 9.18], [8.19, 5.24, 10.01], [3.63, 6.79, 8.91], [1.47, 6.61, 3.89], [3.59, 7.71, 2.74], [6.35, 2.5, 2.47], [3.86, 4.2, 1.99], [9.3, 2.02, 8.5], [9.58, 7.08, 0.45], [7.41, 2.35, 10.38], [9.26, 1.3, 5.91], [8.19, 3.01, 4.0], [9.42, 4.56, 7.86], [2.21, 6.1, 1.2], [4.38, 1.47, 1.33], [0.56, 2.63, 4.69], [10.61, 8.51, 4.75], [1.13, 0.03, 4.47], [5.21, 3.01, 4.75], [1.26, 4.58, 9.32], [5.46, 6.3, 0.14], [8.82, 10.22, 3.91], [7.07, 2.62, 7.23], [4.49, 9.46, 0.94], [7.14, 4.9, 5.57], [2.7, 8.54, 5.63], [10.58, 4.72, 0.61], [3.39, 0.82, 6.27]], "Ti": [[8.97, 6.03, 6.33], [7.71, 8.79, 8.31], [2.38, 0.4, 7.79], [1.22, 5.61, 5.61]], "Y": [[5.42, 3.47, 0.55], [3.57, 7.56, 0.37]]}}, "density": {"method": "The volume that VASP's r²SCAN+rVV10 gave after the learned potential's quench.", "known_error": "It was 4% from the measured density (root mean square) in 45 oxide glasses and dense films.", "g_per_cm3": 8.56}, "thermal_conductivity": {"method": "Calculated by the harmonic theory of Allen and Feldman, in r²SCAN+rVV10 without spin, by our plane-wave PAW DFT code. That relaxed the cell's atoms again at its volume, to 0.003 eV/Å, and found its force constants by perturbation theory, at 500 eV and Γ. They were interpolated to 4×4×4 wavevectors, with the long-ranged forces of the Born charges. A mode's diffusivity sums its couplings to the others by the heat flux, and we gave that sum's delta function a Gaussian's standard deviation of 1.2 meV, which is four spacings of the lower half of the modes. The modes have Bose–Einstein statistics, and the structure is frozen at every temperature. Anharmonicity, the long free paths of sound waves, any electrons' heat and a film's interfaces are left out.", "known_error": "It usually reads low, and it failed its check on films. For about 55 bulk oxide glasses at room temperature, it gave a median 0.8 of the measured value, and 0.65 to 1.1 for eight in ten. About a quarter of those were measured as diffusivities, which we multiplied by our own heat capacities. For 19 oxide and nitride films the median was 0.8 too, but that range was 0.5 to 1.6, and it predicted the changes between one laboratory's films no better than assuming none. In–Zn and In–Ga–Zn oxides read 0.45 to 0.75, and no oxide of Hf or Zr could be checked. Other temperatures are nearly unchecked, and the cold values can be much lower still, as Si₃N₄'s was at 100 K.", "at_300_k_w_per_m_k": 0.801, "along_x_y_and_z_at_300_k_w_per_m_k": [0.81, 0.844, 0.748], "by_temperature_w_per_m_k": {"100 K": 0.39, "150 K": 0.539, "200 K": 0.655, "250 K": 0.74, "300 K": 0.801, "400 K": 0.877, "500 K": 0.92, "600 K": 0.945}}, "dielectric_response": {"method": "Perturbation theory in r²SCAN+rVV10 by our DFT code, on a shifted 2×2×2 mesh, with the ions' part from the harmonic modes at Γ. One soft mode can dominate that part in a cell.", "known_error": "These weren't themselves checked against measurements. In 356 oxide cells both constants were a median 2% above those of a method in VASP, whose static constant erred by about 25% against measured oxides. That one was 1.6 to 1.8 times too high for five of nine films with much La or Zr, and only 0.4 to 0.6 of the four highest measured constants, those of Nb₂O₅, SrTa₂O₆, LaLuO₃ and a bismuth borate.", "electronic_dielectric_constant": 4.45, "static_dielectric_constant": 20.1, "mean_born_charges_e": {"Hf": 4.96, "O": -2.48, "Ti": 4.79, "Y": 4.03}}, "run_times": ["r²SCAN+rVV10 relaxation, perturbation theory with a field and Allen–Feldman sums in our DFT code (98 atoms): 756 s on 16 vCPUs (AMD EPYC)."]}